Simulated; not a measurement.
{"property": "hyperfine couplings of a paramagnetic defect, as ESR and ENDOR would see them", "host": "silicon", "formula": "Si", "defect": "Ag on a site of Si", "symbol": "Ag_Si", "charge": 1, "spin_S": "1", "method": "Every coupling is calculated by DFT, and not measured, in the plane-wave PAW program VASP 6.6.1 (a patched build), with the tensors as in Szász, Hornos, Marsman and Gali (Phys. Rev. B 88, 075202). Each is under its method's name: the screened hybrid HSE06; DD-PBE0, an unscreened hybrid with a share of 1/ε∞ = 0.089 of exact exchange (with ε∞ from HSE06 in our DFT code); the meta-GGA r²SCAN; or the GGA PBEsol. With less exact exchange a trapped carrier tends to spread further. The cell has 216 sites, on r²SCAN's lattice from our DFT code, with the Γ point alone, a cutoff of 400 eV and the PAW files Ag_sv_GW and Si_GW. The starting structure and the spin came from an earlier search over sites, shapes and spins, in r²SCAN and HSE06 in our DFT code. That state was first relaxed more tightly in HSE06 in that program. HSE06 relaxed it at that spin, aiming at forces under 0.05 eV/Å. Each method was then made self-consistent at that one structure and spin, from HSE06's orbitals. To show the one k-point's error, which is probably smaller in the hybrids, PBEsol was also run on a 2×2×2 Monkhorst–Pack mesh. The contact term includes VASP's perturbative term for the core's polarisation at Ag, which VASP finds with a GGA's potential in every method. It leaves out the frozen core's polarisation at Si. No zero-field splitting is given, since this method can't give one for spins on heavier atoms or on separate anions. The calculation is scalar-relativistic, with no spin–orbit coupling, and so has no g shift and no orbital term. It has no vibrations either. Nuclear spins, moments and abundances are from EasySpin's table, after Stone (IAEA INDC(NDS)-0658 and 0650).", "lab_check": "For transition-metal guests' own nuclei, the method missed its check against 28 measured couplings: HSE06's median error in a coupling's size was 39%, with 8 within 30%. DD-PBE0's was 39%, r²SCAN's 51% and PBEsol's 48%. Even the 16 d³ and d⁵ ions of V to Fe, which have little orbital moment, were all too small in size in HSE06, by 30 to 57%. The 5 d⁷ and d⁸ ions of Co, Ni and Cu, whose orbital term is left out, were all too large, by 15 to 216%. For nuclei other than transition-metal guests' own, the method passed its check against 73 measured couplings of 45 centres: HSE06's median error in a coupling's size was 7%, with 65 within 30%. DD-PBE0's was 7%, r²SCAN's 10% and PBEsol's 19%. HSE06's median error in 16 measured quadrupole couplings' sizes was 8%, and 58 of 71 centres had the point group of their source's model. Signs weren't checked, and many of the measured values were read from abstracts or from others' tables. Another 8 measured centres have no finished calculation.", "known_error": "In tests in HSE06 on a few centres, the largest coupling of the atom with the most spin changed by up to 7% in a cell twice as large (5 centres, in SiC, AlN, Si₃N₄ and HfO₂), by up to 3% with a higher cutoff and finer grids (9 centres), and by under 1% when relaxed further (10). In the first two of those tests, weaker couplings changed by up to 11% and 6%. All of those were at the Γ point. For five more centres in smaller cells of InGaZnO₄, In₂O₃ and ZnO, three of them at a mean-value point, the higher cutoff and finer grids changed none by over 4%. In narrower gaps the spin reaches further, and the errors are larger: for Se⁺ in Si, in PBEsol, 512 sites on a mesh changed the nearest Si's coupling by about 20%, and a weaker one by over a factor of two. Each PAW file was tested on a few small radicals or free ions, against all-electron X2C in PySCF in the same functional, with the coupling's operator by our own code. Each isotope below has VASP's error in a for the worst test with s-like spin, and for the worst with pure p or d spin, whose a comes from polarisation alone, where there was such a test. Those errors are percentages of the all-electron HSE06 value, and a positive one lies on the side away from zero. With p or d spin, much of r²SCAN's and PBEsol's difference from HSE06 in a is this error in the core's treatment, so b and the atoms' spins compare the functionals more fairly. The field gradients weren't tested in that way. Quadrupole couplings of B, Zn, Ga, Ge and In may be somewhat off. Searching 61 defects again, with three times the random moves, found a lower state at 7 of their 183 stable charges (4%).", "definitions": "Couplings are for H = S·A·I, with the state's whole spin S, and include the sign of the isotope's magnetic moment. The isotropic part a is the contact term. The axial part b is half of the dipolar principal value of largest size, so an axial tensor has a + 2b along its axis and a − b across it. At g = 2, 28.0 MHz splits a line by 1 mT. Vzz is the electric field gradient's principal value of largest size, and η is |Vxx − Vyy|/|Vzz|. In the methods other than HSE06, b and Vzz are from the principal values whose axes lie nearest to HSE06's. An atom's spin is the net spin, in electrons, of all the space that is nearer to it than to any other atom, so a vacancy's is shared among its neighbours. The parts by angular momentum are those within its PAW sphere, which misses much of a diffuse orbital and can take in some of a neighbour's. Places are in Å from the defect's middle. They and the axes are in the Cartesian frame of the primitive cell below. A small v is a vacancy.", "notes": ["Another state, with S = 0, was relaxed too, though not fully, and in HSE06 lies 0.03 eV above this one, which is too close to tell which is the ground state.", "In PBEsol on the mesh a level is partly filled, or a filled one lies above an empty one, so there the state isn't a gapped ground state at this spin.", "Spin lies in the d shell of Ag. Except in high-spin d⁵ and octahedral d³, the missing orbital term can change its couplings by up to a factor of three, or even their sign."], "structure_in_HSE06": {"in_words": "One Ag lies on a 4-fold site of Si, with 4 Si at 2.49 to 2.54 Å.", "atoms_as_element_x_y_z_spin": ["Ag 0.00 0.00 0.00 0.30", "Si 1.55 1.38 1.37 0.30", "Si -1.37 1.37 -1.56 0.30", "Si -1.38 -1.55 1.37 0.30", "Si 1.47 -1.47 -1.47 0.01"]}, "spin_on_all_atoms_by_element": {"HSE06": {"Ag": 0.3, "Si": 1.7}, "DD-PBE0": {"Ag": 0.28, "Si": 1.72}, "r²SCAN": {"Ag": 0.29, "Si": 1.71}, "PBEsol": {"Ag": 0.26, "Si": 1.74}, "PBEsol on the mesh": {"Ag": 0.28, "Si": 1.72}}, "isotopes": {"¹⁰⁷Ag": {"I": "1/2", "γ/2π_MHz/T": -1.731, "natural_abundance_percent": 51.839, "tests_on_radicals": {"with pure d spin": {"all_electron_a_in_HSE06_MHz": 108, "VASP's_error_percent": {"HSE06": 2}}, "with s-like spin": {"all_electron_a_in_HSE06_MHz": -1759, "VASP's_error_percent": {"HSE06": 1, "r²SCAN": 1, "PBEsol": 0}}, "VASP's_error_in_b_in_HSE06_percent": 1}}, "²⁹Si": {"I": "1/2", "γ/2π_MHz/T": -8.465, "natural_abundance_percent": 4.6832, "tests_on_radicals": {"with s-like spin": {"all_electron_a_in_HSE06_MHz": -416, "VASP's_error_percent": {"HSE06": 1, "r²SCAN": -5, "PBEsol": 2}}, "with pure p spin": {"all_electron_a_in_HSE06_MHz": -145, "VASP's_error_percent": {"HSE06": 3, "r²SCAN": -15, "PBEsol": 8}}, "VASP's_error_in_b_in_HSE06_percent": -1}}}, "about_the_shells": "No symmetry was imposed on the runs. The approximate point group has those of the crystal's operations that keep the nearby atoms within 0.07 Å (0.2 Å in a flexible network, if its bonds match), and the main spins and their couplings within 15%, in HSE06 or on a mesh if one was run. Spins and tensors are averaged over it, since the supercell and its k-point often have less symmetry than the defect. Where they split like nuclei by more than that, the group found is too low. A shell is the nuclei of one element that lie about as far from the defect's middle and whose principal values match within about 5% of the largest, by symmetry or by chance. Its values are their mean, and its place, neighbours and axis are those of one of them. Only the defect's own atoms, those with the most spin and the most strongly coupled are given, and none that lies nearly as close to the defect's image in the next cell. The values are for one frozen structure, whose spin can be gathered on fewer atoms than ESR finds. A real centre that hops or tunnels between like distortions shows their average, and one on another of the host's sites may differ.", "approximate_point_group": "C3v", "shells": [{"nucleus": "¹⁰⁷Ag", "count": 1, "role": "the defect's own and the one with the most spin in HSE06", "place_Å": "0.00 0.00 0.00", "neighbours": "4 Si at 2.49 to 2.54 Å", "spin_on_each_atom": {"HSE06": 0.305, "DD-PBE0": 0.285, "r²SCAN": 0.288, "PBEsol": 0.258, "PBEsol on the mesh": 0.281}, "spin_in_its_sphere_in_HSE06": {"s": -0.003, "p": 0.056, "d": 0.037}, "isotropic_a_MHz": {"HSE06": 14.8, "DD-PBE0": 12.3, "r²SCAN": 18.9, "PBEsol": 5.05, "PBEsol on the mesh": 6.67}, "core's_part_of_a_in_HSE06_MHz": 1.53, "axial_b_MHz": {"HSE06": 9.37, "DD-PBE0": 8.23, "r²SCAN": 8.41, "PBEsol": 7.13}, "principal_values_in_HSE06_MHz": [33.6, 5.47, 5.47], "axis_of_b_in_HSE06": "0.58 -0.58 -0.58"}, {"nucleus": "²⁹Si", "count": 3, "place_Å": "1.55 1.38 1.37", "from_the_nearest_atom_with_the_most_spin_Å": 2.49, "neighbours": "3 Si at 2.33 to 2.36 Å and 1 Ag at 2.49 Å", "spin_on_each_atom": {"HSE06": 0.296, "DD-PBE0": 0.265, "r²SCAN": 0.276, "PBEsol": 0.228, "PBEsol on the mesh": 0.219}, "spin_in_its_sphere_in_HSE06": {"s": 0.012, "p": 0.114, "d": 0.003}, "isotropic_a_MHz": {"HSE06": -45.9, "DD-PBE0": -38.8, "r²SCAN": -49.2, "PBEsol": -35.4, "PBEsol on the mesh": -35.9}, "axial_b_MHz": {"HSE06": -18.4, "DD-PBE0": -16.3, "r²SCAN": -17.0, "PBEsol": -13.6, "PBEsol on the mesh": -12.9}, "principal_values_in_HSE06_MHz": [-82.6, -27.8, -27.1], "axis_of_b_in_HSE06": "0.60 0.57 0.57"}, {"nucleus": "²⁹Si", "count": 6, "place_Å": "-4.06 -4.16 1.31", "from_the_nearest_atom_with_the_most_spin_Å": 5.96, "neighbours": "4 Si at 2.35 to 2.36 Å", "spin_on_each_atom": {"HSE06": 0.034, "DD-PBE0": 0.034, "r²SCAN": 0.034, "PBEsol": 0.033, "PBEsol on the mesh": 0.03}, "spin_in_its_sphere_in_HSE06": {"s": 0.002, "p": 0.014, "d": 0.001}, "isotropic_a_MHz": {"HSE06": -8.92, "DD-PBE0": -8.33, "r²SCAN": -10.8, "PBEsol": -8.52, "PBEsol on the mesh": -9.78}, "axial_b_MHz": {"HSE06": -2.37, "DD-PBE0": -2.31, "r²SCAN": -2.36, "PBEsol": -2.17, "PBEsol on the mesh": -1.86}, "principal_values_in_HSE06_MHz": [-13.7, -6.68, -6.42], "axis_of_b_in_HSE06": "0.61 0.62 -0.49"}, {"nucleus": "²⁹Si", "count": 3, "place_Å": "-4.03 4.03 -1.43", "from_the_nearest_atom_with_the_most_spin_Å": 5.88, "neighbours": "4 Si at 2.36 to 2.37 Å", "spin_on_each_atom": {"HSE06": 0.024, "DD-PBE0": 0.024, "r²SCAN": 0.025, "PBEsol": 0.023, "PBEsol on the mesh": 0.025}, "spin_in_its_sphere_in_HSE06": {"s": 0.002, "p": 0.01, "d": 0.001}, "isotropic_a_MHz": {"HSE06": -7.14, "DD-PBE0": -6.51, "r²SCAN": -8.3, "PBEsol": -6.29, "PBEsol on the mesh": -9.12}, "axial_b_MHz": {"HSE06": -1.79, "DD-PBE0": -1.72, "r²SCAN": -1.78, "PBEsol": -1.6, "PBEsol on the mesh": -1.56}, "principal_values_in_HSE06_MHz": [-10.7, -5.49, -5.22], "axis_of_b_in_HSE06": "0.58 -0.58 0.58"}, {"nucleus": "²⁹Si", "count": 6, "place_Å": "5.51 5.41 -0.06", "from_the_nearest_atom_with_the_most_spin_Å": 7.72, "neighbours": "4 Si at 2.35 to 2.36 Å", "spin_on_each_atom": {"HSE06": 0.015, "DD-PBE0": 0.015, "r²SCAN": 0.016, "PBEsol": 0.016, "PBEsol on the mesh": 0.014}, "spin_in_its_sphere_in_HSE06": {"s": 0.001, "p": 0.006, "d": 0.001}, "isotropic_a_MHz": {"HSE06": -3.23, "DD-PBE0": -3.13, "r²SCAN": -4.28, "PBEsol": -3.46, "PBEsol on the mesh": -5.03}, "axial_b_MHz": {"HSE06": -1.06, "DD-PBE0": -1.11, "r²SCAN": -1.13, "PBEsol": -1.16, "PBEsol on the mesh": -0.75}, "principal_values_in_HSE06_MHz": [-5.34, -2.23, -2.11], "axis_of_b_in_HSE06": "0.67 0.67 -0.32"}, {"nucleus": "²⁹Si", "count": 3, "place_Å": "0.01 -2.77 -2.77", "from_the_nearest_atom_with_the_most_spin_Å": 3.92, "neighbours": "4 Si at 2.35 to 2.38 Å", "spin_on_each_atom": {"HSE06": 0.011, "DD-PBE0": 0.013, "r²SCAN": 0.013, "PBEsol": 0.014, "PBEsol on the mesh": 0.019}, "spin_in_its_sphere_in_HSE06": {"s": 0.001, "p": 0.005}, "isotropic_a_MHz": {"HSE06": -2.8, "DD-PBE0": -2.44, "r²SCAN": -3.44, "PBEsol": -2.27, "PBEsol on the mesh": -3.82}, "axial_b_MHz": {"HSE06": -0.99, "DD-PBE0": -1.03, "r²SCAN": -1.06, "PBEsol": -1.05, "PBEsol on the mesh": -0.98}, "principal_values_in_HSE06_MHz": [-4.77, -1.97, -1.64], "axis_of_b_in_HSE06": "0.67 0.53 0.53"}, {"nucleus": "²⁹Si", "count": 6, "place_Å": "-2.71 -0.06 -2.81", "from_the_nearest_atom_with_the_most_spin_Å": 3.91, "neighbours": "4 Si at 2.33 to 2.36 Å", "spin_on_each_atom": {"HSE06": 0.033, "DD-PBE0": 0.035, "r²SCAN": 0.031, "PBEsol": 0.036, "PBEsol on the mesh": 0.032}, "spin_in_its_sphere_in_HSE06": {"p": 0.009, "d": 0.004}, "isotropic_a_MHz": {"HSE06": -1.11, "DD-PBE0": -1.3, "r²SCAN": -3.32, "PBEsol": -1.94, "PBEsol on the mesh": -3.8}, "axial_b_MHz": {"HSE06": -1.82, "DD-PBE0": -1.82, "r²SCAN": -1.78, "PBEsol": -1.75, "PBEsol on the mesh": -1.4}, "principal_values_in_HSE06_MHz": [-4.76, 0.92, 0.51], "axis_of_b_in_HSE06": "0.69 0.31 0.66"}, {"nucleus": "²⁹Si", "count": 3, "place_Å": "0.05 2.66 2.66", "from_the_nearest_atom_with_the_most_spin_Å": 3.77, "neighbours": "4 Si at 2.36 to 2.37 Å", "spin_on_each_atom": {"HSE06": 0.012, "DD-PBE0": 0.013, "r²SCAN": 0.01, "PBEsol": 0.014, "PBEsol on the mesh": 0.019}, "spin_in_its_sphere_in_HSE06": {"s": -0.001, "d": 0.003}, "isotropic_a_MHz": {"HSE06": 2.52, "DD-PBE0": 2.06, "r²SCAN": 1.3, "PBEsol": 1.51, "PBEsol on the mesh": -1.89}, "axial_b_MHz": {"HSE06": -0.62, "DD-PBE0": -0.63, "r²SCAN": -0.6, "PBEsol": -0.63, "PBEsol on the mesh": -0.58}, "principal_values_in_HSE06_MHz": [3.53, 2.76, 1.27], "axis_of_b_in_HSE06": "0.18 0.70 0.70"}], "agreement_between_methods": {"about": "Each is against HSE06. The overlap is 1 − Σ|s − s′|/Σ(|s| + |s′|) over all atoms, and is 1 where their spins are the same. The counts and the mean are over the shells above that have a principal value of 5 MHz or more in HSE06, and the mean is of the changes' sizes, in the principal value whose axis lies nearest to that of HSE06's largest.", "DD-PBE0": {"overlap_of_the_atoms'_spins": 0.94, "shells_with_the_same_sign_of_a": "5 of 5", "same_strongest_shell": true, "mean_change_in_the_largest_principal_value_percent": 8}, "r²SCAN": {"overlap_of_the_atoms'_spins": 0.95, "shells_with_the_same_sign_of_a": "5 of 5", "same_strongest_shell": true, "mean_change_in_the_largest_principal_value_percent": 11}, "PBEsol": {"overlap_of_the_atoms'_spins": 0.87, "shells_with_the_same_sign_of_a": "5 of 5", "same_strongest_shell": true, "mean_change_in_the_largest_principal_value_percent": 18}}, "host_crystal": {"space_group": "Fd-3m", "primitive_cell_Å": ["0.0000 2.7221 -2.7221", "-2.7221 -2.7221 0.0000", "0.0000 2.7221 2.7221"], "supercell_matrix": [[-3, -6, -3], [-3, 0, 3], [-3, 0, -3]], "nearest_image_Å": 16.3}, "run_times": ["a rough start in PBEsol or PBEsol+U, an HSE06 relaxation, and the couplings in HSE06 and then in the three other methods, and in PBEsol on a mesh, in VASP (216 atoms): 5,829 s on 32 vCPUs (Intel Xeon).", "a rough start in PBEsol or PBEsol+U and an HSE06 relaxation of the other state, in VASP (216 atoms): 42,262 s on 32 vCPUs (AMD EPYC)."]}